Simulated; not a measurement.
{"formula": "V", "space_group": "Im-3m", "property": "relaxed structure and ground state", "method": {"name": "vdW-DF2", "program": "VASP 6.6.1", "in_general": "The crystal is relaxed with density functional theory in VASP, a plane-wave PAW code, using vdW-DF2, a nonlocal van der Waals functional, with spin. DFT starts from a learned potential's guess (PET-MAD or PET-OMat) where that lies near the starting structure, and from the starting structure too where the guess goes far. A few collinear magnetic orders are tried wherever a moment survives, and the relaxation keeps the starting symmetry unless such an order lowers it. All this is at 0 K, for perfectly ordered crystals, without zero-point energy, spin–orbit coupling or a Hubbard U. VASP gives the energies, forces and stresses, and our own optimiser moves the atoms and the cell, with the stress corrected for the finite cutoff."}, "values": {"volume_Å3_per_atom": 14.09, "density_g_per_cm3": 6.01, "formation_energy_eV_per_atom": 0.0, "band_gap_eV": 0.0, "magnetic_order": "none"}, "structure": {"cell": {"a": 3.043}, "sites": [["V", "2a", 0, 0, 0]], "relaxed_in": "vdW-DF2", "starting_structure": "a measured one from the Crystallography Open Database", "before_relaxation": {"space_group": "Im-3m", "cell": {"a": 3.026}, "sites": [["V", "2a", 0, 0, 0]]}}, "measured": ["Measured at 300 K: a = 3.026 Å (Evans et al., Inorganic Chemistry, 2009; COD 4302557). The relaxed volume is 1.7% larger."], "notes_on_the_results": {"notes": ["Relaxed V: space group Im-3m, 1 atom in the primitive cell, 14.09 Å³ per atom, 6.01 g/cm³", "Neighbours: V has 14 V (8 at 2.64 and 6 at 3.04 Å).", "Formation energy: 0.000 eV per atom, from bcc V (space group Im-3m).", "Magnetism: no moments. No lower state came from starting with parallel or opposed spins.", "Band gap (vdW-DF2): none, so it is a metal. The density of states at the Fermi level, averaged over about 0.1 eV, is 1.99 per eV per atom."]}, "run_times": {"this_calculation": ["VASP, vdW-DF2 single point, 5 runs (light settings): from 6 s (1 atom, 14×14×14 k-mesh) to 23 s (2 atoms, 1,372 k-points, spin-polarised) on 16 vCPUs, summing to 66 s.", "The learned potential PET-OMat, finite-difference Hessian to precondition DFT's relaxation, 2 runs (1 atom): 10 s each on 4 vCPUs (AMD EPYC).", "VASP, vdW-DF2 relaxation, 2 runs (1 atom, 3 steps): 38 s (20×20×20 k-mesh) and 39 s (15×15×15 k-mesh) on 16 vCPUs (Intel Xeon).", "VASP, vdW-DF2 single point with band energies (1 atom, 15×15×15 k-mesh, bands at 256 k-points): 26 s on 16 vCPUs (Intel Xeon).", "Together these used 46 vCPU-minutes."]}}